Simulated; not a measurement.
{"formula": "YZnAl", "space_group": "P6_3/mmc", "property": "surface energy and work function", "of": {"face": "(1 0 -1 2)", "termination": "ZnAl, with 2 Y at 0.44 Å beneath it as cut"}, "method": {"name": "r²SCAN on a slab", "program": "dft", "known_error": "In our r²SCAN tests, work functions were 0.2 eV too low on average and up to 0.7 (37 faces of 16 crystals), and five elements' mean surface energies within 21% of measurement; compounds' are untested."}, "notes": ["The surface stress is rough: in our test on one face of a metal, it went from 0.8 to 1.9 N/m with the mesh and the thickness.", "The cut breaks 12.8 Y–Al (3.14 Å), 12.8 Y–Zn (3.14 Å), 4.3 Y–Y (3.65 Å) and 4.3 Zn–Al (2.56 Å) bonds per nm², for the two new faces together.", "The slab is bare and stoichiometric. A learned potential (PET-OMat) chose its cut and starting positions, from which r²SCAN relaxed it, with its middle held. A reconstruction may have been missed, and no other thickness was tried.", "The remaining notes are on the crystal's structure and ground state.", "A real form can lie above another if it is made at high pressure or temperature. DFT can also misrank two forms, as r²SCAN puts rutile above anatase, and hcp Co above bcc."], "caution": "Some of these results are doubtful; see the notes after them.", "values": {"surface_energy_J_per_m2": 1.11, "work_function_eV": 3.45, "tensile_surface_stress_averaged_over_directions_N_per_m": 0.8, "outer_atoms_move_out_from_slab_middle_A": {"Zn": -0.46, "Al": -0.34}}, "structure": {"cell": {"a": 4.432, "c": 7.298}, "sites": [["Y", "2a", 0, 0, 0], ["Zn", "2c", "1/3", "2/3", 0.25], ["Al", "2d", "1/3", "2/3", 0.75]], "relaxed_in": "r²SCAN", "starting_structure": "a calculated one from the Materials Project", "slab": {"atoms": 30, "thickness_A": 13.2, "surface_cell": {"a": 4.43, "b": 10.59, "gamma": 90.0}}}, "ground_state": {"method": "r²SCAN", "program": "dft", "energy_above_hull_meV_per_atom": 9, "magnetic_order": "none"}, "notes_on_the_results": {"notes": ["Relaxed in a learned potential, the crystal itself gains a little by distorting, which may have lowered this surface energy by up to 0.06 J/m².", "The remaining notes are on the crystal's structure and ground state.", "The crystal lies 9 meV per atom above another structure of this formula, one built by analogy with a form of HoRhAl, in space group Pnma."]}, "run_times": {"this_property": ["The learned potential PET-OMat, first guess at the structure, which DFT may not use (6 atoms): 10 s on 4 vCPUs (Intel Xeon).", "The learned potential PET-OMat, screening and relaxations of candidate slabs, 3 runs (at most 112 atoms): from 38 s (1 face) to 3.5 min (13 faces) on 16 vCPUs, summing to 4.8 min.", "r²SCAN relaxation in a fixed cell (30 atoms, 36 k-points, cell with vacuum, 5 steps): 36 s on 16 vCPUs (AMD EPYC).", "r²SCAN relaxation in a fixed cell (12 atoms, 81 k-points, cell with vacuum, 5 steps): 14 s on 4 vCPUs (AMD EPYC 9R45).", "r²SCAN single point, 4 runs: from 16 s (6 atoms, 1,521 k-points) to 67 s (30 atoms, 78 k-points, cell with vacuum) on 4 vCPUs, summing to 2.9 min.", "r²SCAN relaxation in a fixed cell, 2 runs (24 atoms, 45 k-points, cell with vacuum): 21 s (4 steps) and 43 s (7 steps) on 16 vCPUs (AMD EPYC).", "r²SCAN single point, 2 runs (24 atoms, 104 k-points, cell with vacuum): 29 s each on 16 vCPUs (AMD EPYC).", "r²SCAN single point (6 atoms, 1,768 k-points): 39 s on 4 vCPUs (AMD EPYC).", "Together these used 2.3 vCPU-hours.", "These runs were for 4 cuts of its faces together."]}}